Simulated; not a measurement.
{"formula": "ZnBeSe2", "space_group": "I-42d", "property": "point defect", "of": {"defect": "Nd on Zn's site"}, "method": {"name": "r²SCAN supercell at one k-point, searched from several starting structures in PBEsol, corrected for its size, and set against HSE06's band edges, with the 4f electrons of Nd held in the core, as many as Nd³⁺ has", "program": "VASP 6.6.1, with our DFT code for the band edges and the permittivity, and pydefect 0.10.1 for the correction", "known_error": "This sort of defect wasn't checked systematically, but donors' levels deeper than 0.1 eV were 0.4 eV from measured ones on average, and anion vacancies' 0.6 eV; any level at which the 4f shell of Nd gains or loses an electron is missing, and so is any charge that needs one; formation energies were 0.5 eV off for Schottky and Frenkel pairs, nearly all in halides, and a like calculation of neutral oxygen vacancies was 0.8 eV off."}, "notes": ["Charges from +1 to −3 were calculated, in a supercell of 48 atoms whose images lie 10.1 Å apart. There, at one mean-value k-point, away from Γ, VASP relaxed 20 defect structures with PBEsol, and then, with r²SCAN, the best at each charge that the defect held. A relaxation stops, often at its first step in the second functional, once it is predicted to gain under 4 meV more in the first or 8 meV in the second, and that gain is counted. One that runs out of steps may have up to 50 meV left. The size correction (after Kumagai and Oba) uses a static permittivity of 8.6 to 8.7 by axis.", "Only the nearest neighbours are listed, so longer bonds may be left out.", "The remaining notes are on the crystal's structure and ground state.", "The gap in r²SCAN is typically 20 to 30% too narrow, by our tests."], "caution": "Some of these results are doubtful; see the notes after them.", "structure": {"cell": {"a": 5.434, "c": 10.711}, "sites": [["Zn", "4a", 0, 0, 0], ["Be", "4b", 0, 0, 0.5], ["Se", "8d", 0.2815, 0.25, 0.125]], "relaxed_in": "r²SCAN", "starting_structure": "a calculated one, made by putting other elements into a structure from the Materials Project or the Crystallography Open Database and relaxing it with the learned potential PET-OMat"}, "values": {"stable_charges": null, "transition_levels": null, "formation_energy_with_fermi_level_at_valence_band_top_eV": null, "formation_energy_with_fermi_level_in_mid_gap_eV": null}, "ground_state": {"method": "r²SCAN", "program": "our DFT code", "energy_above_hull_meV_per_atom": 10, "magnetic_order": "none"}, "notes_on_the_results": {"notes": ["The band edges are HSE06's, by our DFT code, 3.6 eV apart. Aligned by the mean electrostatic potential, HSE06's valence-band top lies 0.34 eV below r²SCAN's, and its conduction-band bottom 0.11 eV above r²SCAN's, whose gap is 3.16 eV with the supercell's settings. Unless it is said below, a deep level stays put while those edges move, so its depth changes by that edge's shift.", "The defect's levels aren't settled, since at a charge of −3 the whole cell rearranged. Started from the same rearrangement, the perfect supercell gains nothing that matters in PBEsol, so the rearrangement is the defect's own, and reaches too far for this cell.", "The study goes on without counting those runs of the defect, so none of the numbers below is settled. As the Fermi level rises through the gap, the defect's charge goes from +1 to 0, then −1. (+1/0) lies 2.68 eV above the valence-band top and 0.93 eV below the conduction-band bottom: its electron traps itself on a single Nd (one with 4 Se neighbours). That comes from the closed shell's own orbital, counted from the band edge, which avoids the self-interaction that spreads such a carrier. This level moves with that edge, so HSE06's shift is no part of its depth. (0/−1) isn't settled: it comes out 3.39 eV above the valence-band top and 0.22 eV below the conduction-band bottom, but would move towards the trapped electron's level by as much as that one is too deep. The crossing (+1/−1) doesn't depend on that, and lies 3.04 eV above the valence-band top. A missing state could only deepen the donor level.", "At a charge of +1, it has 4 Se at 2.76 Å, where Zn had 4 Se at 2.45 Å. At a charge of −1, it has 4 Se at 2.75 to 2.95 Å, 1 Zn at 2.95 Å and 1 Be at 3.19 Å, where Zn had 4 Se at 2.45 Å, and lies 0.5 Å off the site, and one Zn atom has moved 1.3 Å towards the defect's site. At a charge of 0 the defect has the trapped electron. 68% of its orbital is on one Nd. The Nd's 4 bonds to Se, of 2.76 Å, change by between −0.02 and +0.11 Å. The Nd moves 0.38 Å relative to those neighbours.", "Formation energy, not settled: 2.36 eV with the Fermi level in mid-gap (0.56 eV at the valence-band top and 3.02 eV at the conduction-band bottom), under the conditions of growth that favour the defect most, with chemical potentials, counted from the elements at 0 K, of −3.00 eV for Nd and −0.02 eV for Zn, in equilibrium with solid ZnSe from the Materials Project, solid Nd₂Se₃ (structure by analogy) and solid NdZn₁₃ (structure by analogy). These energies put the crystal 10 meV per atom above its competing phases of other formulas, which is within the functional's error, so it is taken as level with them, which narrows the chemical potentials' range or fixes them.", "At a charge of 0 the defect can capture a hole from the valence-band top, which frees 2.68 eV. Its luminescence isn't settled, since its levels aren't, so these numbers are only for information. The atoms then move, by 6.9 amu^½ Å in mass-weighted distance, and give 0.29 eV to phonons, so the emission peaks at 2.39 eV. Of that relaxation, 0.10 eV is the correction for the cell's size, mostly for the ions' polarisation beyond it. The motion and its forces are only those within the cell. By the forces that set off that motion, the phonons' mean energy is 29 meV, and so the Huang–Rhys factor is 9.8. That makes the band 0.22 eV wide at half its height in the cold, and 0.30 eV at 300 K. The two states' parabolas cross 5.0 eV up, which is the classical barrier to capture without light. Any error in HSE06's gap passes into these energies.", "At a charge of −3 at least one starting structure didn't settle, or rearranged the whole cell, and is left out. The 4f electrons of Nd are held in the core, so any band edge, level or trapping that they would bring is left out.", "These further numbers aren't settled. Another state at a charge of −3 isn't counted, since the whole cell rearranged. If it is counted, then by r²SCAN's own states, at +1, 0, −1, −2 and −3, without the trapped one, (−1/−3) lies 0.01 eV below the conduction-band bottom."]}, "run_times": {"this_property": ["Our DFT code, r²SCAN single point (8 atoms, 75 k-points): 7 s on 4 vCPUs (AMD EPYC).", "Our DFT code, HSE06 single point with band energies (8 atoms, 32 k-points, bands at 1 k-point): 26 s on 16 vCPUs (AMD EPYC).", "Our DFT code, r²SCAN single point with band energies (8 atoms, 147 k-points, bands at 4 k-points): 8 s on 4 vCPUs (AMD EPYC).", "Our DFT code, r²SCAN DFPT Γ-point phonons, permittivity and Born charges with their ground state (8 atoms, 75 k-points, further k-points of its own for the field's response): 17 s on 16 vCPUs (AMD EPYC).", "pydefect, finite-size charge corrections, 28 runs: 2 to 4 s each on 4 vCPUs, summing to 73 s.", "Its runs, timed or not, include those on the perfect crystal, and any on an element, but not those behind its hull of competing phases."]}}